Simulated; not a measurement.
{"formula": "CsTlMoCl6", "space_group": "P312", "property": "magnetic ordering temperature, exchange couplings and magnons", "method": {"name": "r²SCAN+U+rVV10 (U = 2.7 eV on Mo) fit to collinear orders' energies, with a classical Monte Carlo", "program": "The DFT code and UppASD 6.0.2", "known_error": "On oxides and fluorides with a U it was mostly too low, and came within a quarter of the measured ordering temperature for 7 of 9 in our first test but only 1 of 11 in a second, where it gave 0.1 to 2 times the measured one, and it was far too high for a ferromagnetic iodide."}, "notes": ["These values belong to the calculated collinear order, which may well not be the real one, and another order would have others.", "The couplings are from the energies of collinear orders, with the relaxed crystal held. 10 runs were made, in cells of up to 36 atoms. The k-meshes have 16 to 48 points.", "The magnons are from linear spin-wave theory without anisotropy.", "The Curie–Weiss temperature is much rougher than an ordering temperature, and can have the wrong sign where couplings compete.", "A coupling's neighbours are the number of such pairs that an atom of its first site has, on average.", "With the same couplings, quantum spins S would have mean-field and Curie–Weiss temperatures (S + 1)/S times as large as these classical ones.", "With a U the couplings and magnons may still be too strong. Classical spins order too low, which can hide that in the temperature.", "The values leave out spin–orbit coupling.", "The remaining notes are on the crystal's structure and ground state.", "r²SCAN+U+rVV10 can choose the wrong magnetic order, or give one to a crystal that really has none."], "caution": "The crystal's structure or ground state is in some doubt; see the notes after the results.", "structure": {"cell": {"a": 7.532, "c": 6.469}, "sites": [["Cs", "1a", 0, 0, 0], ["Tl", "1d", "1/3", "2/3", 0.5], ["Mo", "1f", "2/3", "1/3", 0.5], ["Cl", "6l", 0.4109, 0.0708, 0.7163]], "relaxed_in": "r²SCAN+U+rVV10 (U = 2.7 eV on Mo)", "starting_structure": "a calculated one from the Alexandria database"}, "values": {"neel_temperature_K": 17, "mean_field_temperature_K": 26, "curie_weiss_temperature_K": 23, "model_keeps_the_order": true, "magnon_bandwidth_meV": 9.9, "fastest_magnon_speed_km_per_s": 1.2, "slowest_magnon_speed_km_per_s": 0.35, "mean_spins_with_what_they_induce_μB": {"Mo": 2.0}, "chief_couplings": [{"pair": "Mo–Mo", "distance_Å": 6.47, "neighbours": 2, "spins": "opposed", "J_meV": -0.18}, {"pair": "Mo–Mo", "distance_Å": 7.53, "neighbours": 6, "spins": "parallel", "J_meV": 1.07}]}, "ground_state": {"method": "r²SCAN+U+rVV10", "program": "dft", "energy_above_hull_meV_per_atom": 115, "magnetic_order": "antiferromagnetic", "kind_of_order_is_decided_in_this_method": false}, "notes_on_the_results": {"notes": ["They are fitted to E = −Σ J e·e over pairs of unit vectors, so a positive J favours parallel spins. There are 2 couplings, out to 7.5 Å, which take in those of longer bonds. The fit misses the energies by 0.02 meV per spin, where those energies span 4.6 meV per spin.", "All of one atom's couplings add up to: Mo +6.75 meV. In such a sum each counts as positive where it favours this order. In the model, parallel spins lie 0.35 meV per spin above this order, with the structure held.", "In the model this order is stable against every small turn, so no spiral, canting or other order lies lower.", "The remaining notes are on the crystal's structure and ground state.", "The magnetic order is undecided, since the lowest states are too close to rank with confidence.", "The gap depends on the order: in r²SCAN+U+rVV10 and on the same k-points, another state, with a net moment of 2.0 μB per formula unit, has a gap that is 0.14 eV narrower.", "The gap in r²SCAN+U+rVV10 may be too narrow, but a U on Mo or W can also open a gap in a crystal that is really a metal."]}, "run_times": {"this_property": ["r²SCAN+U+rVV10 single point, 10 runs (spin-polarised): from 10 s (18 atoms, 48 k-points) to 70 s (36 atoms, 18 k-points) on 16 vCPUs (Intel Xeon), summing to 5.6 min.", "UppASD, classical Heisenberg Monte Carlo temperature scan with the model's ground state and spin waves (2 spins and 8 couplings per cell, supercells of some thousands of spins): 37 s on 16 vCPUs (AMD EPYC).", "Together these used 99 vCPU-minutes."]}}